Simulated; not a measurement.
{"formula": "La3Cu2Te7", "space_group": "Ama2", "property": "electric field gradients and quadrupole couplings", "method": {"name": "r²SCAN+rVV10", "program": "dft", "known_error": "In our tests on 74 crystals, 83 quadrupole couplings of various elements lay typically 10% from the measured ones, and within 25% four times in five, though small ones can be far off."}, "notes": ["Spin–orbit coupling is left out, which can move the gradients at and beside Te. In our tests it moved some heavy elements' by next to nothing, and Bi's in Bi₂Se₃ by over half."], "caution": "Some of these results are doubtful; see the notes after them.", "structure": {"cell": {"a": 6.231, "b": 19.845, "c": 11.985}, "sites": [["La", "4b", 0.25, 0.0865, 0], ["La", "4b", 0.25, 0.3547, 0.2372], ["La", "4b", 0.25, 0.357, 0.7601], ["Cu", "4b", 0.25, 0.2229, 0.5762], ["Cu", "4b", 0.25, 0.2629, 1.0005], ["Te", "4a", 0, 0, 0.1982], ["Te", "4a", 0, 0, 0.8016], ["Te", "4b", 0.25, 0.1959, 0.1915], ["Te", "4b", 0.25, 0.1976, 0.8021], ["Te", "4b", 0.25, 0.3446, 0.5005], ["Te", "8c", 0.0018, 0.1267, 0.4998]], "relaxed_in": "r²SCAN+rVV10", "starting_structure": "a guess, made by putting other elements into another crystal's structure, and relaxing or resizing it with learned potentials"}, "values": {"sites": null}, "ground_state": {"method": "r²SCAN+rVV10", "program": "dft", "energy_above_hull_meV_per_atom": 46, "magnetic_order": "none"}, "notes_on_the_results": {"notes": ["The gradients are for atoms at rest. Vzz is the tensor's principal value of largest size, in 10²¹ V/m², and η its asymmetry. C_Q is the size of eQVzz/h, for ⁶³Cu, which has spin 3/2 and Q = −220 mb (Stone, IAEA, INDC(NDS)-0833, 2021). A site's number counts its element's sites in the structure's order. None is given as a value, since a gradient at Cu didn't settle.", "At Cu1, Vzz = −3.11 towards a neighbouring Te and η = 0.03, so ⁶³Cu has C_Q = 16.5 MHz and its NQR line at 8.26 MHz. A coarser mesh of k-points changes it by 17%.", "The gradient at Cu2 didn't settle, since its Vzz of about +1.42 changes by 0.47 on a coarser mesh of k-points.", "By Löwdin's projections, Cu1's d orbitals hold 9.81 electrons, and dxy + dx²−y² − (dxz + dyz)/2 − dz² is −0.02, with z along the axis of Vzz. These counts move charge from anions to cations, so they compare only between sites with like neighbours, and to about 0.03 electron. A positive imbalance makes Vzz more positive, but uneven p orbitals, which aren't counted, often outweigh it.", "Vzz at other sites: La1 −4.45, La2 −5.50, La3 −5.13, Te1 +53.1, Te2 +51.9, Te3 +17.3, Te4 +19.6, Te5 +13.2 (with η = 0.86, so of unsure sign), Te6 +58.7.", "At another element's site that isn't called unsure, a coarser mesh of k-points may change the gradient by up to a quarter, or by 0.04 × 10²¹ V/m² where it is small."]}, "run_times": {"this_property": ["r²SCAN+rVV10 single point with electric field gradients, 2 runs (24 atoms): 2.1 min (120 k-points) and 3.1 min (256 k-points) on 16 vCPUs (Intel Xeon).", "r²SCAN+rVV10 single point (24 atoms, 120 k-points): 2.3 min on 16 vCPUs (Intel Xeon).", "Together these used 2.0 vCPU-hours."]}}